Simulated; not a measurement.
{"formula": "Ca5Zn4Ga", "space_group": "P4/mmm", "property": "optical response and colour of a metal", "method": {"name": "r²SCAN", "program": "dft", "known_error": "In our tests on 21 metals, its reflectance near 633 nm missed the measured one by 4 percentage points in the median, but by 19 to 28 in copper, TiN and AuAl₂, and in an earlier test by 38 in VN."}, "notes": ["The spectrum is that of independent particles, without local fields or spin–orbit coupling. The free electrons' damping isn't calculated, but taken as 0.1 eV. The transitions between bands are smeared by 0.1 eV, and their lifetimes, which would smooth peaks and dips, are left out.", "A reflectance is a flat surface's at normal incidence, and the colour is that of its mirror reflection in daylight. They and ε are means over polarisations. The film is free-standing and has that mean ε, and the sunlight is AM1.5G. The sphere is far smaller than the wavelength, and a value for a range is a mean over photon energy. The dip is the lowest clear local minimum from 390 to 750 nm, and its place is only rough.", "The lowest plasmon is taken as the first energy at which ε₁ rises through zero with an ε₂ under 2, or under 5 if that zero is sharp. The strongest peak of energy loss can lie far higher. Over 8 eV ε₁ often grazes zero, so the plasmon can be many eV wide, and another zero could have counted. Its energy hasn't been tested against measurement."], "structure": {"cell": {"a": 3.655, "c": 18.264}, "sites": [["Ca", "1a", 0, 0, 0], ["Ca", "2g", 0, 0, 0.2004], ["Ca", "2g", 0, 0, 0.4011], ["Zn", "2h", 0.5, 0.5, 0.099], ["Zn", "2h", 0.5, 0.5, 0.3009], ["Ga", "1d", 0.5, 0.5, 0.5]], "relaxed_in": "r²SCAN", "starting_structure": "a calculated one, made by putting other elements into a structure from the Materials Project or the Crystallography Open Database and relaxing it with the learned potential PET-OMat"}, "values": {"unscreened_plasma_energy_of_free_electrons_eV": 5.76, "least_unscreened_plasma_energy_over_polarisations_eV": 5.35, "polarisation_of_plasmon_and_onset": "across c", "lowest_plasmon_eV": 11.43, "interband_onset_eV": null, "reflectance_percent": {"450 nm": 58, "550 nm": 55, "633 nm": 49, "650 nm": 51}, "permittivity_at_633_nm": {"ε1": -3.0, "ε2": 8.7}, "dip_in_reflectance": {"wavelength_nm": 620, "reflectance_percent": 48}, "interband_ε2": {"0.5 eV": 44, "0.75 eV": 19, "1 eV": 9.6, "1.25 eV": 6.7, "1.5 eV": 6.6, "2 eV": 9.1, "3 eV": 5.7, "5 eV": 4.5}, "plasmonic_quality_−ε1/ε2_at_633_nm": 0.35, "colour_CIELAB": {"L*": 78, "a*": -3, "b*": -4, "C*": 5}, "sunlight_absorbed_by_an_opaque_piece_percent": 30, "daylight_through_a_10_nm_film_percent": 37, "width_of_hyperbolic_range_eV": 0.0, "absorption_of_a_small_sphere_in_water_um2_per_um3": {"400 to 700 nm": 31, "700 to 1350 nm": 6.5}, "mean_interband_ε2_from_800_to_2500_nm": 14}, "ground_state": {"method": "r²SCAN", "program": "dft", "energy_above_hull_meV_per_atom": 41, "magnetic_order": "none"}, "notes_on_the_results": {"notes": ["The free electrons' plasma energy is 5.76 eV (6.0 across c and 5.4 along c). The plasmon is given for light polarised across c, where the crystal conducts best. With the transitions between bands, the lowest plasmon lies at 11.43 eV, where that polarisation's ε₁ rises through zero and ε₂, with the free electrons' part, is 0.28.", "Up to 8 eV, the mean ε₂ of the transitions between bands has local peaks of 11 at 2.2 eV and 2.7 at 7.6 eV. For light polarised across c, the ε₂ of the transitions between bands is already over 1 at 0.3 eV, the lowest energy that is looked at, so no onset is given. A clear window, in which it stays under 1 just above the plasmon, is looked for only where the plasmon lies under 5 eV.", "Between 0.5 and 5 eV, a small sphere of it in water absorbs with its most prominent peak at 1.87 eV, where its cross-section for each volume is 27 μm² per μm³ and ε is −4.4 + 7.1i for the polarisation that absorbs most. By 5 eV that cross-section has risen further, to 116. The sphere's plasmon needs ε₁ near −3.5 and a small ε₂."]}, "run_times": {"this_property": ["r²SCAN single point with independent-particle optics (10 atoms, 288 k-points, 154 bands, k·p interpolation between the k-points): 1.9 min on 4 vCPUs (AMD EPYC)."]}}